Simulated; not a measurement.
{"material": "amorphous Si₉₄Mg₆ oxynitride with 73% N", "nominal_atomic_percent": {"Mg": 2.48, "N": 42.85, "O": 15.85, "Si": 38.82}, "how_its_cells_were_made": "The learned potential PET-MAD-S 1.6 cooled 6 melts of about 100 atoms (starting temperature 3600 to 4200 K) at 79 to 93 K/ps, with its pressure corrected to DFT's, to 45% of their starting temperature, and then to 300 K in a few ps. VASP, in r²SCAN+rVV10 without spin, then relaxed each glass's atoms and volume at 0 K. Springs kept the hot anions from pairing. So fast a quench leaves more disorder than a real glass has, and the composition may really crystallise or unmix.", "cells": 6, "density": {"method": "The volume that VASP's r²SCAN+rVV10 gave after the learned potential's quench.", "known_error": "It was 4% from the measured density (root mean square) in 45 oxide glasses and dense films.", "g_per_cm3": 2.87}, "thermal_conductivity": {"method": "Calculated by the harmonic theory of Allen and Feldman, in r²SCAN+rVV10 without spin, by our plane-wave PAW DFT code. That relaxed each cell's atoms again at its volume, to 0.003 eV/Å, and found its force constants by perturbation theory, at 500 eV and Γ. They were interpolated to 4×4×4 wavevectors, with the long-ranged forces of the Born charges. A mode's diffusivity sums its couplings to the others by the heat flux, and we gave that sum's delta function a Gaussian's standard deviation of 1.7 to 1.8 meV, which is four spacings of the lower half of the modes. The modes have Bose–Einstein statistics, and the structure is frozen at every temperature. Anharmonicity, the long free paths of sound waves, any electrons' heat and a film's interfaces are left out.", "known_error": "It usually reads low, and it failed its check on films. For about 55 bulk oxide glasses at room temperature, it gave a median 0.8 of the measured value, and 0.65 to 1.1 for eight in ten. About a quarter of those were measured as diffusivities, which we multiplied by our own heat capacities. For 19 oxide and nitride films the median was 0.8 too, but that range was 0.5 to 1.6, and it predicted the changes between one laboratory's films no better than assuming none. In–Zn and In–Ga–Zn oxides read 0.45 to 0.75, and no oxide of Hf or Zr could be checked. Other temperatures are nearly unchecked, and the cold values can be much lower still, as Si₃N₄'s was at 100 K.", "numerical_tests": "In tests on three to fourteen oxide cells each, other k-points, a higher cutoff or HSE06 moved the value at 300 K by under 2%. Twice the atoms moved Al₂O₃'s by 2%, and SiO₂'s by −1 ± 8%. VASP's force constants, with our own sum, agreed within 3% in two cells.", "cautions": ["Some of these results are doubtful; see the notes after them."], "at_300_k_w_per_m_k": 1.24, "its_standard_error_over_the_cells": 0.01, "by_cell_at_300_k_w_per_m_k": {"1": 1.18, "2": 1.26, "3": 1.25, "4": 1.24, "5": 1.24, "6": 1.29}, "thermal_diffusivity_at_300_k_mm2_per_s": 0.615, "by_temperature_w_per_m_k": {"100 K": 0.46, "150 K": 0.74, "200 K": 0.956, "250 K": 1.12, "300 K": 1.24, "400 K": 1.41, "500 K": 1.51, "600 K": 1.58}, "notes_on_the_results": {"cautions": ["In cells 2, 3, 4, 5 and 6, halving or doubling the Gaussian changes the value at 100 K by 10 to 17%."]}}, "minimum_thermal_conductivity": {"method": "Cahill and Pohl's formula, for comparison, with the speeds of sound from Voigt's averages of VASP's r²SCAN+rVV10 elastic constants. For those a learned potential proposed how the ions follow a strain.", "known_error": "For about 75 oxides and nitrides, the value at 300 K was a median 1.0 times the measured one, and 0.7 to 1.6 for eight in ten. Such cells' Young's moduli average about a fifth under the measured ones, so the speeds are probably a tenth low.", "longitudinal_and_transverse_speeds_km_per_s": [9.04, 5.23], "at_300_k_w_per_m_k": 1.5, "at_high_temperature_w_per_m_k": 2.1}, "thermodynamics": {"method": "Our harmonic sums over the same r²SCAN+rVV10 modes of our DFT code, at constant volume.", "known_error": "They weren't checked against measurements. They leave out anharmonicity, expansion, the glass transition and the configurational entropy.", "heat_capacity_j_per_g_k": {"100 K": 0.182, "150 K": 0.335, "200 K": 0.476, "250 K": 0.599, "300 K": 0.703, "400 K": 0.86, "500 K": 0.964, "600 K": 1.03}, "vibrational_entropy_at_300_k_j_per_k_and_mole_of_atoms": 10.9, "zero_point_energy_mev_per_atom": 109.0}, "vibrations": {"method": "Our sums over the same harmonic r²SCAN+rVV10 modes and Allen–Feldman diffusivities of our DFT code, with the cells pooled. A participation ratio is 1 where all atoms share a mode's energy equally.", "known_error": "They weren't checked against measurements. In four cells of various glasses, VASP's wavenumbers agreed within about 5 cm⁻¹ (root mean square). So small a cell describes the lowest band poorly, and overstates a localised mode's participation ratio.", "columns": ["per cent of the modes", "their mean diffusivity in mm²/s", "per cent of the conductivity at 300 K", "their mean participation ratio at Γ", "per cent of the infrared intensity at Γ, by the Born charges of every cell"], "by_wavenumber_per_cm": {"0 to 100": [1.4, 1.878, 7.6, 0.13, 0.2], "100 to 200": [8.1, 0.893, 20.0, 0.42, 0.6], "200 to 300": [11.9, 0.753, 22.9, 0.47, 1.3], "300 to 400": [13.3, 0.666, 20.3, 0.49, 2.8], "400 to 500": [12.1, 0.53, 12.8, 0.47, 7.0], "500 to 600": [8.3, 0.45, 6.3, 0.42, 6.4], "600 to 700": [8.3, 0.348, 4.0, 0.37, 6.5], "700 to 800": [8.7, 0.239, 2.3, 0.31, 13.2], "800 to 900": [8.2, 0.227, 1.6, 0.24, 22.4], "900 to 1000": [7.4, 0.245, 1.2, 0.2, 20.1], "1000 to 1100": [6.0, 0.268, 0.8, 0.18, 11.7], "1100 to 1200": [4.9, 0.229, 0.4, 0.11, 6.3], "1200 to 1300": [1.1, 0.091, 0.0, 0.04, 1.3], "1300 to 1400": [0.1, 0.033, 0.0, 0.03, 0.1], "1400 to 1500": [0.1, 0.073, 0.0, 0.02, 0.2]}}, "dielectric_response": {"method": "Perturbation theory in r²SCAN+rVV10 by our DFT code, on a shifted 2×2×2 mesh, with the ions' part from the harmonic modes at Γ. One soft mode can dominate that part in a cell, so these are medians over every cell.", "known_error": "These weren't themselves checked against measurements. In 356 oxide cells both constants were a median 2% above those of a method in VASP, whose static constant erred by about 25% against measured oxides. That one was 1.6 to 1.8 times too high for five of nine films with much La or Zr, and only 0.4 to 0.6 of the four highest measured constants, those of Nb₂O₅, SrTa₂O₆, LaLuO₃ and a bismuth borate.", "electronic_dielectric_constant": 3.56, "static_dielectric_constant": 7.69, "mean_born_charges_e": {"Mg": 2.07, "N": -2.32, "O": -1.95, "Si": 3.23}}, "run_times": ["r²SCAN+rVV10 relaxation, perturbation theory with a field and Allen–Feldman sums in our DFT code, 6 runs (99 to 102 atoms): 304 to 412 s each on 16 vCPUs (AMD EPYC)."]}